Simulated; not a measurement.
{"formula": "SrAuIn2Ge", "space_group": "I4mm", "property": "phonon-limited electrical resistivity", "method": {"name": "Harmonic phonons and their coupling to the electrons by linear response in r²SCAN, without spin–orbit coupling, and then the Boltzmann equation, whose result our own script scales to the converged plasma energy", "program": "dft", "known_error": "In our tests it gave 0.35 to 1.6 times the measured resistivities of 37 compounds, and typically 0.85 times."}, "notes": ["The mesh of phonons stands for a supercell 11 Å wide. The electrons' smearing of 0.4 eV, with which the phonons were calculated, can hide a weak charge-density wave. For the sums over the Fermi surface, the phonons and their coupling were interpolated onto a much denser mesh.", "The resistivity that is given without an axis is the inverse of the conductivity's mean over directions, the mean free path is a mean too, and the plasma energy a root mean square.", "Spin–orbit coupling is left out, which may matter with Au.", "In our tests on 20 superconductors, λ in r²SCAN was typically 1.5 times the value inferred from experiment."], "caution": "Some of these results are doubtful; see the notes after them.", "values": {"resistivity_300K_microohm_cm": 18, "resistivity_by_axis_300K_microohm_cm": {"a": 14, "c": 47}, "resistivity_rise_300K_percent_per_K": 0.34, "resistivity_77K_microohm_cm": 3.8, "resistivity_of_8nm_wire_along_best_of_three_axes_300K_microohm_cm": 31, "current_weighted_mean_free_path_300K_nm": 14, "drude_lifetime_300K_fs": 14, "electronic_thermal_conductivity_by_wiedemann_franz_300K_W_per_m_K": 41, "plasma_energy_eV": 4.4, "plasma_energy_by_axis_eV": {"a": 5.0, "c": 2.8}, "root_mean_square_fermi_speed_1e6_m_per_s": 0.93, "states_of_both_spins_at_fermi_level_per_eV_per_atom": 0.21, "electron_phonon_coupling_lambda": 0.32, "transport_electron_phonon_coupling": 0.31, "phonon_energy_below_which_half_of_the_transport_coupling_lies_meV": 8.5, "phonon_energy_below_which_half_of_the_resistivity_at_77K_lies_meV": 7.6}, "structure": {"cell": {"a": 4.555, "c": 11.886}, "sites": [["Sr", "2a", 0, 0, 0], ["Au", "2a", 0, 0, 0.3876], ["In", "4b", 0, 0.5, 0.2503], ["Ge", "2a", 0, 0, 0.5999]], "relaxed_in": "r²SCAN", "starting_structure": "a guess, made by putting other elements into another crystal's structure, and relaxing or resizing it with learned potentials"}, "ground_state": {"method": "r²SCAN", "program": "dft", "energy_above_hull_meV_per_atom": 0, "magnetic_order": "none"}, "notes_on_the_results": {"notes": ["In μΩ cm, the resistivity is 1207 times the transport coupling, λ_tr, over the square of the plasma energy in eV, times 0.98 for how fully 300 K excites the phonons, and times 0.97 for the rest: the current favours the states that scatter least, and the bands change within kT of the Fermi level. The rise with temperature and the value at 77 K are by Ziman's formula, which at 77 K lay 10 to 80% above the full Boltzmann equation in our tests.", "The wire is a square one along a, the best of three directions at right angles, whose walls scatter every electron diffusely. Wires in other directions may differ: in our two tests on cubic metals, they gave up to 7% more in NiAl, and about twice as much in ReO₃.", "The mean free path isn't scaled to the converged plasma energy, and its convergence with the mesh for the Fermi surface wasn't checked. With an eighth of the points on the mesh for the Fermi surface, the resistivity comes out 1% lower, and the wire's differs by 1%. The full mesh's density of states is within 3% of the converged one. The phonons' own mesh wasn't refined. The phonons were calculated directly at none of the wavevectors that would double the primitive cell, so an instability there could be missed."]}, "run_times": {"this_property": ["r²SCAN single point, 2 runs (5 atoms): 5 s (75 k-points) and 25 s (864 k-points) on 4 vCPUs (Intel Xeon).", "r²SCAN relaxation (5 atoms, 288 k-points, 5 steps): 18 s on 4 vCPUs (Intel Xeon).", "r²SCAN relaxation (5 atoms, 864 k-points, 5 steps): 19 s on 16 vCPUs (Intel Xeon).", "r²SCAN DFPT electron–phonon coupling with its ground state, Boltzmann resistivity and Eliashberg equations (5 atoms, 243 k-points, 9-point q-mesh, 4,608-point fine k- and q-mesh): 28 min on 16 vCPUs (Intel Xeon).", "Together these used 7.6 vCPU-hours."]}}